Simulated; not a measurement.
{"formula": "Mg14AlSi", "space_group": "Amm2", "property": "orbital make-up of the electronic states", "method": {"name": "r²SCAN, with Löwdin's projections of the states", "program": "our DFT code", "known_error": "In our tests on 61 crystals, our DFT code and VASP agreed within 0.05 eV on a centre and 1 point on a share nine times in ten, but another choice of orbitals often changes a share by 10 to 60% of itself, and typically moves a centre by 0.1 eV, or by 0.3 for an early metal's d and 0.7 for a metal's p."}, "notes": ["Our DFT code projects the states on free atoms' orbitals, made orthogonal by Löwdin's method, and our own script averages over energy, so counts and shares are approximate.", "A shell's centre is the mean energy of the middle 80% of its filled states, over all its element's atoms, and its marks are the means around their 10% and 90% points. Its count includes its share of the bonds, so a formally empty shell has one too.", "Energies are from the Fermi level, and states are counted down to −17 eV. A shell may have gaps between its marks, so its centre is a mean and needn't be a level. Weight in a distant band can pull a mark far out, and the centre too.", "Densities of states are of both spins, and are converged to about 5%, except beside narrow peaks and in dips. Those at the Fermi level are averaged over about 0.1 eV, so beside a steep edge they take in its tail."], "caution": "Some of these results are doubtful; see the notes after them.", "structure": {"cell": {"a": 10.076, "b": 6.305, "c": 10.762}, "sites": [["Mg", "2a", 0, 0, 0], ["Mg", "2a", 0, 0, 0.4993], ["Mg", "4c", 0.2514, 0, 0.6682], ["Mg", "4c", 0.2546, 0, 0.1679], ["Mg", "4d", 0, 0.2491, 0.2525], ["Mg", "4e", 0.5, 0.2493, 0.7459], ["Mg", "8f", 0.2645, 0.2481, 0.9215], ["Al", "2b", 0.5, 0, 0.5037], ["Si", "2b", 0.5, 0, 0.0058]], "relaxed_in": "r²SCAN", "starting_structure": "a calculated one from the Alexandria database"}, "values": {"filled_shells": {"Al 3p": {"electrons_per_atom": 3.2, "centre_eV": -2.88, "lower_mark_eV": -6.2, "upper_mark_eV": -0.8}, "Si 3p": {"electrons_per_atom": 3.8, "centre_eV": -2.88, "lower_mark_eV": -5.6, "upper_mark_eV": -0.7}}, "states_at_the_fermi_level_per_eV_per_atom": 0.37, "mean_states_per_eV_per_atom_in_ranges_from_the_fermi_level": {"−1.5 to 0 eV": 0.36, "−0.3 to 0 eV": 0.37, "0 to 0.3 eV": 0.37, "0 to 1.5 eV": 0.42}, "shares_at_the_fermi_level_percent": {"Si 3p": 8, "Al 3p": 6, "the rest": 86}, "states_at_the_fermi_level_per_eV_per_atom_of_its_element": {"Al 3p": 0.33, "Si 3p": 0.49}}, "ground_state": {"method": "r²SCAN", "program": "our DFT code", "energy_above_hull_meV_per_atom": 82, "magnetic_order": "none"}, "notes_on_the_results": {"notes": ["Within 1.5 eV of the Fermi level the density of states, per eV and atom and averaged over about 0.1 eV, is highest (0.48) at +0.65 eV. Within 1.5 eV of the Fermi level it is lowest (0.31) at −0.70 eV.", "The rest of the states lies in shells that aren't named, such as most elements' outer s, or in no orbital, as between the atoms. At the Fermi level it is so large that the named shells are a poor description. Most metals' empty p shells aren't projected on, so their neighbours' counts and shares take in part of that weight.", "The remaining notes are on the crystal's structure and ground state.", "Another structure of this formula, one from the Materials Project in space group P-6m2, lies 6 meV per atom below the crystal."]}, "run_times": {"this_property": ["Our DFT code, r²SCAN single point with density of states (16 atoms, 196 k-points, 1,008-point k-mesh for the density of states): 35 s on 16 vCPUs (AMD EPYC)."]}}